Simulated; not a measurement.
{"formula": "C16H16N2O", "space_group": "P-1", "property": "relaxed structure and formation energy", "method": {"name": "r²SCAN+rVV10", "program": "dft", "known_error": "On molecular and organic crystals with hydrogen in our tests, none with a Hubbard U, it put 14 formation energies 0.1 eV per atom below their measured enthalpies, and made volumes 5% too small, on average. Its competing phases and elements may have used any of our builds. Put on one zero, their energies agreed within 0.13 meV per atom in nine of ten, but about one magnetic run in fifty ended in another state."}, "notes": ["The hull is built from a list of measured and predicted phases of these elements, in the same method. Most of those were relaxed by a learned potential and then loosely by DFT, which in a few left the potential's cell as it was.", "The formation energy leaves out zero-point energy, which matters with so much hydrogen.", "The cohesive energy is relative to free atoms, and not to free molecules.", "An organic compound can lie far above the hull and still keep, since its bonds change only over high barriers.", "The groups are judged by their atoms' distances, and leave out bonds to metals.", "A label such as C1 counts that element's sites, in the structure's order.", "The formation energy is relative to graphite, H₂ molecules, O₂ molecules and N₂ molecules.", "Our list of phases has no other structure of this formula, so none was compared.", "In a crystal of molecules, the gap in r²SCAN+rVV10 was typically 35 to 45% narrower than by G₀W₀ in our tests."], "values": {"formation_energy_eV_per_atom": -0.036, "energy_above_hull_meV_per_atom": 214, "cohesive_energy_eV_per_atom": 4.98, "band_gap_eV": 2.26, "gap_is_direct": false, "least_direct_gap_eV": 2.34, "density_g_per_cm3": 1.4, "volume_Å3_per_atom": 8.58, "magnetic_order": "none", "covalent_groups_of_non_metals_per_formula_unit": {"C16H16N2O": 1}, "dimensions_of_bonding": 0, "is_polar": false, "nearest_neighbours_Å": {"C–H": 1.08, "O–N": 1.29, "C–N": 1.32, "C–C": 1.39}, "neighbours": {"C1, C4, C5, C8, C10, C11, C12, C14 and C15": "1 H at 1.08 to 1.09 Å and 2 C at 1.39 to 1.40 Å (C–C–C 120 to 121°)", "C2": "1 H at 1.09 Å, 2 N at 1.44 and 1.50 Å and 1 C at 1.52 Å", "C3 and C13": "1 N at 1.32 to 1.37 Å and 2 C at 1.40 to 1.49 Å", "C6 and C9": "3 C at 1.39 to 1.52 Å", "C7": "3 H (2 at 1.09 and 1 at 1.10 Å) and 1 N at 1.45 Å", "C16": "3 H at 1.09 Å and 1 C at 1.49 Å", "H1, H2, H3, H4, H5, H6, H7, H8, H9, H10, H11, H12, H13, H14, H15 and H16": "1 C at 1.08 to 1.10 Å", "O": "1 N at 1.29 Å", "N1": "3 C (1 at 1.37, 1 at 1.44 and 1 at 1.45 Å)", "N2": "1 O at 1.29 Å and 2 C at 1.32 and 1.50 Å"}, "lowest_mixture_of_other_formulas": [{"formula": "C", "share_of_atoms": 0.4}, {"formula": "CH4", "space_group": "I-43m", "share_of_atoms": 0.286, "formation_energy_eV_per_atom": -0.258, "structure_is_from": "the Materials Project"}, {"formula": "NH3·H2O", "space_group": "Pbca", "share_of_atoms": 0.2, "formation_energy_eV_per_atom": -0.675}, {"formula": "NH3", "space_group": "P2_13", "share_of_atoms": 0.114, "formation_energy_eV_per_atom": -0.365, "structure_is_from": "the Materials Project"}], "energy_above_that_mixture_meV_per_atom": 214}, "structure": {"cell": {"a": 8.26, "b": 8.521, "c": 9.87, "alpha": 88.21, "beta": 72.92, "gamma": 65.44}, "sites": [["C", "2i", 0.0158, 0.2393, 0.4758], ["C", "2i", 0.0785, 0.1118, 0.8237], ["C", "2i", 0.0823, 0.1385, 0.5792], ["C", "2i", 0.1267, 0.201, 0.334], ["C", "2i", 0.1446, 0.3782, 0.7825], ["C", "2i", 0.1626, 0.2306, 0.8532], ["C", "2i", 0.2137, 0.7092, 0.2284], ["C", "2i", 0.2229, 0.4846, 0.8115], ["C", "2i", 0.2613, 0.9961, 0.5373], ["C", "2i", 0.258, 0.1924, 0.9543], ["C", "2i", 0.3033, 0.0629, 0.2927], ["C", "2i", 0.321, 0.4439, 0.9098], ["C", "2i", 0.3224, 0.8822, 0.6411], ["C", "2i", 0.3388, 0.2973, 0.9814], ["C", "2i", 0.369, 0.9606, 0.3938], ["C", "2i", 0.4844, 0.709, 0.5976], ["H", "2i", 0.0176, 0.899, 0.0771], ["H", "2i", 0.0697, 0.4103, 0.7046], ["H", "2i", 0.076, 0.2803, 0.2544], ["H", "2i", 0.1211, 0.6517, 0.4932], ["H", "2i", 0.2073, 0.6007, 0.758], ["H", "2i", 0.229, 0.5749, 0.2223], ["H", "2i", 0.2896, 0.7226, 0.2975], ["H", "2i", 0.2761, 0.7366, 0.1222], ["H", "2i", 0.2702, 0.0778, 0.0093], ["H", "2i", 0.3906, 0.0338, 0.1827], ["H", "2i", 0.381, 0.5288, 0.9302], ["H", "2i", 0.3857, 0.276, 0.4483], ["H", "2i", 0.4163, 0.2644, 0.058], ["H", "2i", 0.4695, 0.6374, 0.5156], ["H", "2i", 0.5056, 0.8517, 0.3609], ["H", "2i", 0.4951, 0.6359, 0.6894], ["O", "2i", 0.2686, 0.8408, 0.8802], ["N", "2i", 0.0207, 0.8354, 0.2796], ["N", "2i", 0.2309, 0.9318, 0.7774]], "relaxed_in": "r²SCAN+rVV10", "before_relaxation": {"source": "a measured one from the Crystallography Open Database", "space_group": "P-1", "cell": {"a": 8.516, "b": 8.705, "c": 9.992, "alpha": 88.83, "beta": 73.81, "gamma": 64.13}, "sites": [["C", "2i", 0.0151, 0.234, 0.4855], ["C", "2i", 0.0819, 0.1095, 0.828], ["C", "2i", 0.0831, 0.1343, 0.5867], ["C", "2i", 0.1231, 0.1971, 0.3465], ["C", "2i", 0.1406, 0.3728, 0.7902], ["C", "2i", 0.165, 0.2256, 0.8559], ["C", "2i", 0.209, 0.7157, 0.2235], ["C", "2i", 0.2163, 0.4768, 0.8187], ["C", "2i", 0.2605, 0.994, 0.5454], ["C", "2i", 0.2648, 0.1849, 0.9524], ["C", "2i", 0.2985, 0.0627, 0.3057], ["C", "2i", 0.3183, 0.4333, 0.9116], ["C", "2i", 0.3222, 0.8798, 0.6477], ["C", "2i", 0.3424, 0.2879, 0.9787], ["C", "2i", 0.366, 0.9615, 0.4042], ["C", "2i", 0.4809, 0.7049, 0.6073], ["H", "2i", 0.0045, 0.8918, 0.0812], ["H", "2i", 0.0718, 0.4028, 0.7253], ["H", "2i", 0.0761, 0.265, 0.2783], ["H", "2i", 0.1048, 0.6733, 0.4881], ["H", "2i", 0.1978, 0.5781, 0.774], ["H", "2i", 0.2202, 0.6091, 0.1817], ["H", "2i", 0.2604, 0.6914, 0.3023], ["H", "2i", 0.2757, 0.763, 0.1528], ["H", "2i", 0.2796, 0.0864, 0.0002], ["H", "2i", 0.372, 0.0403, 0.2105], ["H", "2i", 0.3717, 0.5034, 0.9294], ["H", "2i", 0.4087, 0.2851, 0.445], ["H", "2i", 0.4122, 0.2582, 0.0429], ["H", "2i", 0.4561, 0.6347, 0.5484], ["H", "2i", 0.4856, 0.8685, 0.3757], ["H", "2i", 0.4992, 0.6503, 0.6921], ["O", "2i", 0.269, 0.8371, 0.883], ["N", "2i", 0.0173, 0.8395, 0.2736], ["N", "2i", 0.2316, 0.93, 0.7815]]}}, "measured": ["Measured at 150 K: a = 8.516 Å, b = 8.705 Å, c = 9.992 Å, α = 88.83°, β = 73.81° and γ = 64.13° (Wu and Yang, RSC Adv., 2016; COD 7225769). The relaxed volume is 5.5% smaller. In the measured cell, the relaxed fractional coordinates put every atom but H within 0.13 Å of its measured place, and every H within 0.51 Å. A measured place of H is often rough, above all where it was found with X-rays, which hardly see H and put it too near the atom that it is bonded to."], "notes_on_the_results": {"notes": ["DFT reaches this structure both by itself and after a learned potential has taken the relaxation's first steps. No distortion of lower symmetry was looked for, except any that an order of spins or orbitals brings, so the crystal may be unstable against one.", "Its volume ends 6% smaller than in the measured structure from which it began. The calculation leaves out thermal and zero-point expansion.", "The strongest bonds, judged by their lengths, form separate C₁₆H₁₆ON₂ groups, and the shortest contact between those is H–H at 2.17 Å. Between atoms other than H it is C–O at 3.24 Å.", "No moments survive from a start with parallel spins.", "The band gap is indirect, from the zone-boundary point k = (0, 0.5, 0) to a point near k = (0.33, 0.4, 0.58). The least direct gap lies at a point near k = (0.31, 0.35, 0.1). Here k is in the reciprocal axes of the conventional cell."]}, "run_times": {"relaxation_and_ground_state": ["The learned potential PET-MAD, first guess at the structure, which DFT may not use (70 atoms): 71 s on 4 vCPUs (AMD EPYC).", "r²SCAN+rVV10 single point, 2 runs (70 atoms, 18 k-points, spin-polarised): 13 to 14 s each on 16 vCPUs (AMD EPYC).", "r²SCAN+rVV10 relaxation, 5 runs (70 atoms): from 10 s (18 k-points, 2 steps) to 30 s (18 k-points, 13 steps) on 16 vCPUs (AMD EPYC), summing to 98 s.", "r²SCAN+rVV10 single point with band energies, 3 runs (70 atoms, 18 k-points): from 13 s (bands at 15 k-points) to 59 s (bands at 97 k-points) on 16 vCPUs, summing to 93 s.", "Together these used 63 vCPU-minutes."]}}